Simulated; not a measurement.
{"formula": "CaMg4Ag", "space_group": "Pmma", "property": "surface energy and work function", "of": {"face": "(1 0 0)", "terminations": ["half a plane of Mg, with Mg at 0.52 Å and Mg at 1.05 Å beneath it as cut", "half a plane of Mg, with CaMgAg at 1.68 Å beneath it as cut"]}, "method": {"name": "r²SCAN on a slab", "program": "dft", "known_error": "In our r²SCAN tests, work functions were 0.2 eV too low on average and up to 0.7 (37 faces of 16 crystals), and five elements' mean surface energies within 21% of measurement; compounds' are untested."}, "notes": ["The surface stress is rough: in our test on one face of a metal, it went from 0.8 to 1.9 N/m with the mesh and the thickness.", "The cut leaves half of one plane on each side, and a face that ends in a whole plane can have very different values.", "The slab's two sides differ, so its energy and stress are their means, and any pair of numbers is in the order of the terminations.", "The slab is bare and stoichiometric. A learned potential (PET-OMat) chose its cut and starting positions, from which r²SCAN relaxed it, with its middle held. A reconstruction may have been missed, and no other thickness was tried."], "values": {"mean_surface_energy_J_per_m2": 0.84, "work_function_eV": [3.45, 3.42], "mean_tensile_surface_stress_averaged_over_directions_N_per_m": 0.3, "outer_atoms_move_out_from_slab_middle_A": [{"Mg": -0.19}, {"Mg": -0.18}]}, "structure": {"cell": {"a": 8.807, "b": 4.337, "c": 7.694}, "sites": [["Ca", "2e", 0.25, 0, 0.3966], ["Mg", "2a", 0, 0, 0], ["Mg", "2f", 0.25, 0.5, 0.0485], ["Mg", "4j", 0.0594, 0.5, 0.6974], ["Ag", "2e", 0.25, 0, 0.7954]], "relaxed_in": "r²SCAN", "starting_structure": "a calculated one from the Alexandria database", "slab": {"atoms": 48, "thickness_A": 17.6, "surface_cell": {"a": 4.34, "b": 15.39, "gamma": 90.0}}}, "ground_state": {"method": "r²SCAN", "program": "dft", "energy_above_hull_meV_per_atom": 18, "magnetic_order": "none"}, "notes_on_the_results": {"notes": ["The cut breaks 18.0 Mg–Mg (3.11 to 3.36 Å), 15.0 Ca–Mg (3.56 to 3.76 Å) and 6.0 Mg–Ag (2.71 to 2.84 Å) bonds per nm², for the two new faces together.", "Another cut of this face gives 0.84 J/m², as the mean of its two sides.", "Another cut of this face gives 0.85 J/m²."]}, "run_times": {"this_property": ["The learned potential PET-OMat, first guess at the structure, which DFT may not use (12 atoms): 8 s on 4 vCPUs (AMD EPYC).", "The learned potential PET-OMat, screening and relaxations of candidate slabs, 3 runs (at most 112 atoms): from 34 s (1 face) to 3.2 min (13 faces) on 16 vCPUs (AMD EPYC), summing to 4.7 min.", "r²SCAN relaxation in a fixed cell, 6 runs (cell with vacuum): from 43 s (24 atoms, 45 k-points, 4 steps) to 2.9 min (48 atoms, 27 k-points, 4 steps) on 16 vCPUs, summing to 8.1 min.", "r²SCAN single point, 11 runs: from 24 s (12 atoms, 832 k-points) to 3.6 min (48 atoms, 52 k-points, cell with vacuum) on 16 vCPUs (Intel Xeon), summing to 15 min.", "Together these used 7.5 vCPU-hours.", "These runs were for 6 cuts of its faces together."]}}